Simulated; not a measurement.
{"formula": "KAgPuTe3", "space_group": "Cmcm", "property": "relaxed structure and formation energy", "method": {"name": "r²SCAN+rVV10", "program": "dft", "known_error": "On compounds of Pa to Cm in our tests, with or without rVV10, it missed over 50 measured formation enthalpies by 0.07 to 0.08 eV per atom and 147 volumes by 2.2% on average."}, "notes": ["A learned potential took the relaxation's first steps, and DFT finished it. No distortion of lower symmetry was looked for, except any that an order of spins or orbitals brings, so the crystal may be unstable against one.", "The values with spin–orbit coupling rest on a further run, with no atom moved and the spins started along c. All the others leave it out. With Pa to Cm we haven't tested the coupling's effect on the formation energy against measurement, and it can differ much between functionals and between programs.", "The hull is built from a list of measured and predicted phases of these elements, in the same method. Most of those were relaxed by a learned potential and then loosely by DFT, which in a few left the potential's cell as it was.", "In our tests the cohesive energies of 22 transition metals missed by 0.4 eV per atom on average, and a compound carries its elements' errors in proportion.", "In our tests the cohesive energies of Th to Cm missed by up to 1 eV per atom.", "The density takes Pu's mass number as 244.", "A label such as Te1 counts that element's sites, in the structure's order.", "The formation energy is relative to bcc K, fcc Ag, distorted δ-Pu (not its usual form, antiferromagnetic in r²SCAN+rVV10, unlike the real metal) and trigonal Te.", "Our list of phases has no other structure of this formula, so none was compared.", "A partly filled 5f shell has several states in r²SCAN, and a calculation can end in one that is up to 0.1 eV per atom above the lowest, with another gap and another ranking of the magnetic orders.", "The moments on plutonium are the spins alone, without the orbital moment, which opposes the spin and is usually as large or larger. The real moments on plutonium, and their order, may be quite different, or they may vanish. With five 5f electrons plutonium's real moment is about 1 μB at most, and with six it is zero, so a larger spin here doesn't mean a larger real moment.", "Plutonium has no stable isotope, so this crystal is radioactive.", "Its gap is called direct or indirect in the zone of the magnetic cell, which is twice as large as the crystal's primitive cell and folds its bands.", "Its band edges weren't searched for again with spin–orbit coupling, so its gap with that may be too wide. Its two gaps alone don't show whether spin–orbit coupling has inverted the bands.", "r²SCAN+rVV10 can choose the wrong magnetic order, or give one to a crystal that really has none."], "caution": "Some of these results are doubtful; see the notes after them.", "structure": {"cell": {"a": 4.478, "b": 15.184, "c": 11.454}, "sites": [["K", "4c", 0, 0.2452, 0.25], ["Ag", "4c", 0, 0.5364, 0.25], ["Pu", "4a", 0, 0, 0], ["Te", "4c", 0, 0.925, 0.25], ["Te", "8f", 0, 0.3658, 0.5473]], "relaxed_in": "r²SCAN+rVV10", "before_relaxation": {"source": "a calculated one from the Open Quantum Materials Database", "space_group": "Cmcm", "cell": {"a": 4.499, "b": 15.657, "c": 11.417}, "sites": [["K", "4c", 0, 0.2456, 0.25], ["Ag", "4c", 0, 0.5338, 0.25], ["Pu", "4a", 0, 0, 0], ["Te", "4c", 0, 0.9249, 0.25], ["Te", "8f", 0, 0.3692, 0.5463]]}}, "values": {"formation_energy_eV_per_atom": -0.994, "energy_above_hull_meV_per_atom": 13, "cohesive_energy_eV_per_atom": 3.55, "band_gap_eV": 0.13, "gap_is_direct": false, "least_direct_gap_eV": 0.21, "density_g_per_cm3": 6.6, "volume_Å3_per_atom": 32.45, "magnetic_order": "antiferromagnetic", "kind_of_order_is_decided_in_this_method": true, "net_moment_μB_per_formula_unit": 0.0, "formation_energy_with_spin_orbit_eV_per_atom": -0.997, "band_gap_with_spin_orbit_eV": 0.06, "dimensions_of_bonding": 3, "is_polar": false, "nearest_neighbours_Å": {"Ag–Te": 2.76, "Pu–Te": 3.08, "K–Te": 3.53}, "neighbours": {"K": "8 Te (2 at 3.53, 4 at 3.64 and 2 at 3.87 Å) and 2 Ag at 3.88 Å", "Ag": "4 Te (2 at 2.76 and 2 at 2.81 Å) [AgTe₄ tetrahedron, angles 106 to 115°]", "Pu": "6 Te at 3.08 Å [PuTe₆ octahedron, angles 85 to 95°]", "Te1": "2 Ag at 2.81 Å, 2 Pu at 3.08 Å and 2 K at 3.53 Å", "Te2": "1 Ag at 2.76 Å, 2 Pu at 3.08 Å and 3 K (2 at 3.64 and 1 at 3.87 Å)"}, "shortest_distances_of_other_pairs_Å": {"Ag–Pu": 3.68}, "lowest_mixture_of_other_formulas": [{"formula": "KPuTe2", "space_group": "R-3m", "share_of_atoms": 0.444, "formation_energy_eV_per_atom": -1.457, "structure_is_from": "Alexandria"}, {"formula": "KAg3Te2", "space_group": "C2/m", "share_of_atoms": 0.333, "formation_energy_eV_per_atom": -0.436, "structure_is_from": "the Materials Project"}, {"formula": "PuTe3", "space_group": "Cmcm", "share_of_atoms": 0.222, "formation_energy_eV_per_atom": -0.963, "structure_is_from": "the Materials Project"}], "energy_above_that_mixture_meV_per_atom": 13}, "notes_on_the_results": {"notes": ["Through its 4 Te, Ag shares edges with 4 Pu, and corners with 2 Ag (Ag–Te–Ag 106°). Through its 6 Te, Pu shares edges with 4 Ag and 2 Pu, and corners with 2 Pu (Pu–Te–Pu 137°). That count leaves out K.", "In r²SCAN+rVV10, a gap as narrow as this crystal's is often half the real one, or less."]}, "run_times": {"relaxation_and_ground_state": ["The learned potential PET-OMat, first guess at the structure, which DFT may not use (12 atoms): 6 s on 4 vCPUs (AMD EPYC).", "r²SCAN+rVV10 single point (12 atoms, 24 k-points, spin-polarised): 2.8 min on 4 vCPUs (Intel Xeon).", "r²SCAN+rVV10 single point, 11 runs (spin-polarised): from 35 s (12 atoms, 96 k-points, light settings) to 8.8 min (24 atoms, 144 k-points) on 16 vCPUs, summing to 22 min.", "r²SCAN+rVV10 relaxation (12 atoms, 120 k-points, spin-polarised, 8 steps): 4.7 min on 16 vCPUs (Intel Xeon).", "r²SCAN+rVV10 single point with band energies, 4 runs (24 atoms, spin-polarised): from 1.8 min (20 k-points, bands at 12 k-points) to 7.7 min (144 k-points, bands at 53 k-points) on 16 vCPUs (Intel Xeon), summing to 22 min.", "r²SCAN+rVV10+SOC single point with band energies (24 atoms, 20 k-points, bands at 12 k-points): 22 min on 16 vCPUs (Intel Xeon).", "Together these used 19 vCPU-hours."]}}